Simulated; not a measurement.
{"formula": "SrSi", "space_group": "Cmcm", "property": "relaxed structure and formation energy", "method": {"name": "r²SCAN", "program": "dft", "known_error": "On alloys and other crystals with few anions or none in our tests, it missed measured formation enthalpies by 0.05 eV per atom and volumes by 1.5% on average."}, "notes": ["A learned potential took the relaxation's first steps, and DFT finished it. No distortion of lower symmetry was looked for, except any that an order of spins or orbitals brings, so the crystal may be unstable against one.", "The hull is built from a list of measured and predicted phases of these elements, in the same method. Most of those were relaxed by a learned potential and then loosely by DFT, which in a few left the potential's cell as it was.", "The states at the Fermi level are averaged over about 0.1 eV.", "The formation energy is relative to fcc Sr (ferromagnetic in r²SCAN, unlike the real metal; the moments lower it by about 8 meV per atom) and diamond Si."], "values": {"formation_energy_eV_per_atom": -0.547, "energy_above_hull_meV_per_atom": 0, "cohesive_energy_eV_per_atom": 3.78, "band_gap_eV": 0.0, "states_at_fermi_level_per_eV_per_atom": 0.28, "unenhanced_sommerfeld_coefficient_mJ_per_K2_per_mol_of_atoms": 0.66, "density_g_per_cm3": 3.47, "volume_Å3_per_atom": 27.68, "magnetic_order": "none", "dimensions_of_bonding": 3, "is_polar": false, "nearest_neighbours_Å": {"Si–Si": 2.49, "Sr–Si": 3.26}, "neighbours": {"Sr": "7 Si (4 at 3.26, 2 at 3.33 and 1 at 3.37 Å) and 8 Sr (2 at 3.73, 4 at 4.04 and 2 at 4.05 Å)", "Si": "2 Si at 2.49 Å (109° apart) and 7 Sr (4 at 3.26, 2 at 3.33 and 1 at 3.37 Å)"}, "lowest_mixture_of_other_formulas": [{"formula": "Sr5Si6", "space_group": "Cmmm", "share_of_atoms": 0.733, "formation_energy_eV_per_atom": -0.503, "structure_is_from": "Alexandria"}, {"formula": "Sr5Si3", "space_group": "I4/mcm", "share_of_atoms": 0.267, "formation_energy_eV_per_atom": -0.482, "structure_is_from": "the Materials Project"}], "energy_above_that_mixture_meV_per_atom": -50}, "measured": ["Measured at an unlisted temperature: a = 4.830 Å, b = 11.330 Å and c = 4.040 Å (Rocktäschel and Weiss, Zeitschrift für anorganische und allgemeine Chemie 316, 231, 1962; COD 1538529). The relaxed volume is 0.1% larger. In the measured cell, the relaxed fractional coordinates put every atom within 0.03 Å of its measured place.", "Measured: density 3.47 g/cm³ (CrB type (CaSi isotype), single crystal, X-ray density).", "Measured: density 3.39 g/cm³ (CrB type (CaSi isotype), single crystal).", "Measured: formation enthalpy -0.5358 eV/atom (powder, 298 K, Knudsen effusion mass spectrometry and weight loss).", "Measured: formation enthalpy -103.4 kJ/mol (powder, 298 K, Knudsen effusion mass spectrometry and weight loss).", "Measured: volume 27.64 Å³/atom (diffraction)."], "structure": {"cell": {"a": 4.825, "b": 11.32, "c": 4.054}, "sites": [["Sr", "4c", 0, 0.1385, 0.25], ["Si", "4c", 0, 0.4363, 0.25]], "relaxed_in": "r²SCAN", "before_relaxation": {"source": "a measured one from the Crystallography Open Database", "space_group": "Cmcm", "cell": {"a": 4.83, "b": 11.33, "c": 4.04}, "sites": [["Sr", "4c", 0, 0.14, 0.25], ["Si", "4c", 0, 0.434, 0.25]]}}, "notes_on_the_results": {"notes": ["Another structure of this formula, one from the Materials Project in space group Pnma, lies 9 meV per atom above the crystal.", "The relaxed crystal is itself among the listed phases, one from the Materials Project, and the Materials Project or the COD lists a sample in its space group.", "No moments survive from a start with parallel spins.", "It has no gap, as the valence and conduction bands overlap, by at least 0.69 eV."]}, "run_times": {"relaxation_and_ground_state": ["r²SCAN single point, 3 runs (4 atoms): from 3 s (336 k-points, light settings) to 19 s (336 k-points, spin-polarised, light settings) on 4 vCPUs, summing to 30 s.", "r²SCAN relaxation (4 atoms, 336 k-points, 4 steps): 26 s on 4 vCPUs (Intel Xeon).", "r²SCAN relaxation (4 atoms, 1,920 k-points, 5 steps): 15 s on 16 vCPUs (AMD EPYC).", "r²SCAN single point with band energies, 3 runs (4 atoms, 384 k-points): from 4 s (bands at 31 k-points) to 20 s (bands at 316 k-points) on 4 vCPUs, summing to 33 s.", "r²SCAN single point with band energies (4 atoms, 384 k-points, bands at 1,074 k-points): 11 s on 16 vCPUs (Intel Xeon).", "Together these used 13 vCPU-minutes."]}}